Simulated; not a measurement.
{"formula": "MgVBr4", "space_group": "P2/m", "property": "band gap", "method": {"name": "HSE06, without phonons or spin–orbit coupling", "program": "dft", "known_error": "In our tests on 44 magnetic insulators of 3d metals, HSE06 missed the measured gap, mostly an edge of absorption, by 0.7 eV on average, and was usually too wide."}, "notes": ["Whether the gap is direct is judged in the zone of the magnetic cell, which is twice as large as the crystal's primitive cell and folds its bands.", "Excitations within a partly filled d shell can absorb light far below this gap.", "The remaining notes are on the crystal's structure and ground state.", "r²SCAN+U+rVV10 can choose the wrong magnetic order, or give one to a crystal that really has none."], "structure": {"cell": {"a": 6.603, "b": 3.796, "c": 6.233, "beta": 89.84}, "sites": [["Mg", "1a", 0, 0, 0], ["V", "1e", 0.5, 0.5, 0], ["Br", "2m", 0.3347, 0, 0.76], ["Br", "2n", 0.1683, 0.5, 0.2406]], "relaxed_in": "r²SCAN+U+rVV10 (U = 1 eV on V)", "starting_structure": "a calculated one from the Alexandria database"}, "values": {"band_gap_eV": 4.34, "gap_type": "direct", "least_direct_gap_eV": 4.34, "sizes_of_the_largest_moments_within_atomic_spheres_μB": {"V": 2.58}}, "ground_state": {"method": "r²SCAN+U+rVV10", "program": "dft", "energy_above_hull_meV_per_atom": 0, "band_gap_eV": 3.29, "magnetic_order": "antiferromagnetic"}, "run_times": {"this_property": ["HSE06 single point with band energies (12 atoms, 18 k-points, bands at 9 k-points, spin-polarised): 28 s on 16 vCPUs (Intel Xeon)."]}}